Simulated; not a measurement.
{"series": "Ions by the loss of Cl from GeClₙ(NMe2), in the gas", "what_changes": "the number of Cl ligands, n", "about": "These values are gathered from the members' own records, and the series may have further members that aren't given here. A pair of members is compared in the methods that have both. The methods disagree on it if two put it in opposite orders, each by more than any stated margin, and it's otherwise too close to tell if one is within that margin. Signs are counted likewise. A percentage is null where the mean size is within the margin. Agreement between methods doesn't show that they're right.", "quantities": [{"quantity": "the threshold at 0 K of dissociative attachment, with the electron on what is lost, in eV", "methods_and_checks": ["A threshold is the least energy that an electron has to bring for the parts at rest, with no barrier or resonance calculated, and a negative one means that the step gives out energy. Single points in PySCF, in a triple-zeta basis with diffuse functions (quadruple zeta for CCSD(T)), on ωB97X-D3(BJ) structures, with a shared spin–orbit shift and, unless the value is vertical, zero-point energy. A member may never have been made. Each ion has the lowest form that any start reached. Other isomers weren't searched for, and may lie lower. Thresholds of attachment aren't checked against measurements."], "members": [{"member": "e⁻ + GeCl(NMe2) → Ge(NMe2) + Cl⁻", "ωB97M-V": 0.63, "PBE0-D3(BJ)": 0.66, "r²SCAN-D4": 0.64, "B2GP-PLYP-D3(BJ)": 0.66, "CCSD(T)": 0.64}, {"member": "e⁻ + GeCl2(NMe2) → GeCl(NMe2) + Cl⁻", "ωB97M-V": -1.64, "PBE0-D3(BJ)": -1.42, "r²SCAN-D4": -1.37, "B2GP-PLYP-D3(BJ)": -1.57, "CCSD(T)": -1.63}, {"member": "e⁻ + GeCl3(NMe2) → GeCl2(NMe2) + Cl⁻", "ωB97M-V": 0.2, "PBE0-D3(BJ)": 0.16, "r²SCAN-D4": 0.04, "B2GP-PLYP-D3(BJ)": 0.24, "CCSD(T)": 0.32}], "agreement": {"margin": 0.05, "all methods": {"on_each_member's_sign": {"agree": 2, "disagree": 0, "too_close_to_tell": 1}, "on_each_pair's_order": {"agree": 3, "disagree": 0}}, "PBE0-D3(BJ) against ωB97M-V": {"on_each_member's_sign": {"agree": 3, "disagree": 0}, "on_each_pair's_order": {"agree": 3, "disagree": 0}, "mean_difference": 0.07, "mean_absolute_difference_as_percent_of_the_mean_size": 11.7, "mean_absolute_difference_in_changes_between_members_as_percent_of_their_mean_size": 11.5}, "r²SCAN-D4 against ωB97M-V": {"on_each_member's_sign": {"agree": 2, "disagree": 0, "too_close_to_tell": 1}, "on_each_pair's_order": {"agree": 3, "disagree": 0}, "mean_difference": 0.04, "mean_absolute_difference_as_percent_of_the_mean_size": 17.8, "mean_absolute_difference_in_changes_between_members_as_percent_of_their_mean_size": 18.9}, "B2GP-PLYP-D3(BJ) against ωB97M-V": {"on_each_member's_sign": {"agree": 3, "disagree": 0}, "on_each_pair's_order": {"agree": 3, "disagree": 0}, "mean_difference": 0.0467, "mean_absolute_difference_as_percent_of_the_mean_size": 5.7, "mean_absolute_difference_in_changes_between_members_as_percent_of_their_mean_size": 1.8}, "CCSD(T) against ωB97M-V": {"on_each_member's_sign": {"agree": 3, "disagree": 0}, "on_each_pair's_order": {"agree": 3, "disagree": 0}, "mean_difference": 0.0467, "mean_absolute_difference_as_percent_of_the_mean_size": 5.7, "mean_absolute_difference_in_changes_between_members_as_percent_of_their_mean_size": 4.8}}}, {"quantity": "the threshold at 0 K of dissociative ionisation, in eV", "methods_and_checks": ["A threshold is the least energy that an electron has to bring for the parts at rest, with no barrier or resonance calculated, and a negative one means that the step gives out energy. Single points in PySCF, in a triple-zeta basis with diffuse functions (quadruple zeta for CCSD(T)), on ωB97X-D3(BJ) structures, with a shared spin–orbit shift and, unless the value is vertical, zero-point energy. A member may never have been made. Each ion has the lowest form that any start reached. Other isomers weren't searched for, and may lie lower. The check that follows covers only the members that are marked as within it. On 16 measured thresholds of dissociative ionisation (of halomethanes, three hydrides and three carbonyls), ωB97M-V is off by a mean of 0.25 eV (2.1%), which passes the limit of 3% that was set beforehand, as do its trends."], "members": [{"member": "e⁻ + GeCl(NMe2) → Ge(NMe2)⁺ + Cl + 2 e⁻", "ωB97M-V": 10.61, "PBE0-D3(BJ)": 10.69, "r²SCAN-D4": 10.78, "B2GP-PLYP-D3(BJ)": 10.57, "CCSD(T)": 10.6}, {"member": "e⁻ + GeCl2(NMe2) → GeCl(NMe2)⁺ + Cl + 2 e⁻", "ωB97M-V": 10.27, "PBE0-D3(BJ)": 10.35, "r²SCAN-D4": 10.42, "B2GP-PLYP-D3(BJ)": 10.35, "CCSD(T)": 10.41}, {"member": "e⁻ + GeCl3(NMe2) → GeCl2(NMe2)⁺ + Cl + 2 e⁻", "note": "In ωB97M-V the form found of GeCl2(NMe2)⁺ lies 0.46 eV above GeCl2 and NMe2⁺ (rearranged), so it's at best metastable, and a loose complex of those would be lower.", "ωB97M-V": 11.15, "PBE0-D3(BJ)": 11.1, "r²SCAN-D4": 11.12, "B2GP-PLYP-D3(BJ)": 11.05, "CCSD(T)": 11.11}], "agreement": {"margin": 0.05, "all methods": {"on_each_member's_sign": {"agree": 3, "disagree": 0}, "on_each_pair's_order": {"agree": 3, "disagree": 0}}, "PBE0-D3(BJ) against ωB97M-V": {"on_each_member's_sign": {"agree": 3, "disagree": 0}, "on_each_pair's_order": {"agree": 3, "disagree": 0}, "mean_difference": 0.0367, "mean_absolute_difference_as_percent_of_the_mean_size": 0.7, "mean_absolute_difference_in_changes_between_members_as_percent_of_their_mean_size": 14.8}, "r²SCAN-D4 against ωB97M-V": {"on_each_member's_sign": {"agree": 3, "disagree": 0}, "on_each_pair's_order": {"agree": 3, "disagree": 0}, "mean_difference": 0.0967, "mean_absolute_difference_as_percent_of_the_mean_size": 1.1, "mean_absolute_difference_in_changes_between_members_as_percent_of_their_mean_size": 22.7}, "B2GP-PLYP-D3(BJ) against ωB97M-V": {"on_each_member's_sign": {"agree": 3, "disagree": 0}, "on_each_pair's_order": {"agree": 3, "disagree": 0}, "mean_difference": -0.02, "mean_absolute_difference_as_percent_of_the_mean_size": 0.7, "mean_absolute_difference_in_changes_between_members_as_percent_of_their_mean_size": 20.5}, "CCSD(T) against ωB97M-V": {"on_each_member's_sign": {"agree": 3, "disagree": 0}, "on_each_pair's_order": {"agree": 3, "disagree": 0}, "mean_difference": 0.03, "mean_absolute_difference_as_percent_of_the_mean_size": 0.6, "mean_absolute_difference_in_changes_between_members_as_percent_of_their_mean_size": 20.5}}}, {"quantity": "the threshold at 0 K of dissociative attachment, with the electron on what remains, in eV", "methods_and_checks": ["A threshold is the least energy that an electron has to bring for the parts at rest, with no barrier or resonance calculated, and a negative one means that the step gives out energy. Single points in PySCF, in a triple-zeta basis with diffuse functions (quadruple zeta for CCSD(T)), on ωB97X-D3(BJ) structures, with a shared spin–orbit shift and, unless the value is vertical, zero-point energy. A member may never have been made. Each ion has the lowest form that any start reached. Other isomers weren't searched for, and may lie lower. Thresholds of attachment aren't checked against measurements."], "members": [{"member": "e⁻ + GeCl(NMe2) → Ge(NMe2)⁻ + Cl", "note": "The singlet of Ge(NMe2)⁻ lies too close to its triplet to be sure of its spin.", "ωB97M-V": 3.95, "PBE0-D3(BJ)": 3.8, "r²SCAN-D4": 3.77, "B2GP-PLYP-D3(BJ)": 3.92, "CCSD(T)": 3.84}, {"member": "e⁻ + GeCl2(NMe2) → GeCl(NMe2)⁻ + Cl", "ωB97M-V": 1.4, "PBE0-D3(BJ)": 1.52, "r²SCAN-D4": 1.59, "B2GP-PLYP-D3(BJ)": 1.45, "CCSD(T)": 1.37}, {"member": "e⁻ + GeCl3(NMe2) → GeCl2(NMe2)⁻ + Cl", "ωB97M-V": 0.68, "PBE0-D3(BJ)": 0.79, "r²SCAN-D4": 0.77, "B2GP-PLYP-D3(BJ)": 0.76, "CCSD(T)": 0.77}], "agreement": {"margin": 0.05, "all methods": {"on_each_member's_sign": {"agree": 3, "disagree": 0}, "on_each_pair's_order": {"agree": 3, "disagree": 0}}, "PBE0-D3(BJ) against ωB97M-V": {"on_each_member's_sign": {"agree": 3, "disagree": 0}, "on_each_pair's_order": {"agree": 3, "disagree": 0}, "mean_difference": 0.0267, "mean_absolute_difference_as_percent_of_the_mean_size": 6.3, "mean_absolute_difference_in_changes_between_members_as_percent_of_their_mean_size": 8.3}, "r²SCAN-D4 against ωB97M-V": {"on_each_member's_sign": {"agree": 3, "disagree": 0}, "on_each_pair's_order": {"agree": 3, "disagree": 0}, "mean_difference": 0.0333, "mean_absolute_difference_as_percent_of_the_mean_size": 7.6, "mean_absolute_difference_in_changes_between_members_as_percent_of_their_mean_size": 11.3}, "B2GP-PLYP-D3(BJ) against ωB97M-V": {"on_each_member's_sign": {"agree": 3, "disagree": 0}, "on_each_pair's_order": {"agree": 3, "disagree": 0}, "mean_difference": 0.0333, "mean_absolute_difference_as_percent_of_the_mean_size": 2.7, "mean_absolute_difference_in_changes_between_members_as_percent_of_their_mean_size": 3.4}, "CCSD(T) against ωB97M-V": {"on_each_member's_sign": {"agree": 3, "disagree": 0}, "on_each_pair's_order": {"agree": 3, "disagree": 0}, "mean_difference": -0.0167, "mean_absolute_difference_as_percent_of_the_mean_size": 3.8, "mean_absolute_difference_in_changes_between_members_as_percent_of_their_mean_size": 6.1}}}]}